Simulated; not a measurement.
{"formula": "Mn7SiO12", "space_group": "Fdd2", "property": "relaxed structure and ground state", "method": {"name": "RPBE", "program": "dft", "in_general": "The crystal is relaxed with density functional theory in a plane-wave PAW code, using RPBE, a GGA functional, with spin. DFT starts from a learned potential's guess (PET-MAD or PET-OMat) where that lies near the starting structure, and from the starting structure too where the guess goes far. A few collinear magnetic orders are tried wherever a moment survives, and the relaxation keeps the starting symmetry unless such an order lowers it. All this is at 0 K, for perfectly ordered crystals, without zero-point energy, spin–orbit coupling, a Hubbard U or long-range dispersion forces."}, "structure": {"cell": {"a": 13.625, "b": 18.91, "c": 13.613}, "sites": [["Mn", "8a", 0, 0, 0], ["Mn", "8a", 0, 0, 0.2277], ["Mn", "8a", 0, 0, 0.4594], ["Mn", "8a", 0, 0, 0.7399], ["Mn", "16b", 0.0191, 0.2507, 0.9788], ["Mn", "16b", 0.1069, 0.1246, 0.5863], ["Mn", "16b", 0.1066, 0.3747, 0.3725], ["Mn", "16b", 0.1238, 0.1243, 0.3538], ["Mn", "16b", 0.124, 0.3756, 0.1045], ["Si", "16b", 0.0002, 0.2499, 0.7287], ["O", "16b", 0.016, 0.4308, 0.0641], ["O", "16b", 0.0173, 0.0683, 0.8921], ["O", "16b", 0.0234, 0.3006, 0.1332], ["O", "16b", 0.0237, 0.1994, 0.8242], ["O", "16b", 0.0266, 0.0681, 0.1051], ["O", "16b", 0.0269, 0.4317, 0.8523], ["O", "16b", 0.0845, 0.3192, 0.4962], ["O", "16b", 0.0861, 0.1807, 0.4623], ["O", "16b", 0.0953, 0.1994, 0.252], ["O", "16b", 0.0959, 0.3002, 0.7053], ["O", "16b", 0.1223, 0.4329, 0.2556], ["O", "16b", 0.1229, 0.0682, 0.7027]], "relaxed_in": "RPBE", "starting_structure": "a measured one from the Crystallography Open Database", "before_relaxation": {"space_group": "I4_1/acd", "origin_choice": 2, "cell": {"a": 9.427, "c": 18.695}, "sites": [["Mn", "8b", 0, 0.25, 0.125], ["Mn", "16c", 0, 0, 0], ["Mn", "16e", 0.0337, 0, 0.25], ["Mn", "16f", 0.2326, 0.4826, 0.125], ["Si", "8a", 0, 0.25, 0.375], ["O", "32g", 0.078, 0.134, 0.9254], ["O", "32g", 0.105, 0.1003, 0.6961], ["O", "32g", 0.1452, 0.0734, 0.0568]]}}, "values": {"volume_Å3_per_atom": 10.96, "density_g_per_cm3": 4.58, "formation_energy_eV_per_atom": -1.697, "band_gap_eV": 0.17, "least_direct_gap_eV": 0.19, "magnetic_order": "antiferromagnetic", "net_spin_moment_μB_per_formula_unit": 0.0, "largest_atomic_spin_moment_μB": 3.98}, "measured": ["Measured at an unlisted temperature, in space group I4_1/acd: a = 9.427 Å and c = 18.695 Å (Miletich et al., Physics and Chemistry of Minerals, 1998; COD 9006542). The relaxed volume is 5.6% larger. The relaxed crystal is less symmetric than the measured one: its cell's shape differs by strains of up to 0.7%, and its atoms are displaced by up to 0.14 Å."], "notes_on_the_results": {"notes": ["Relaxed Mn₇SiO₁₂: space group Fdd2, 80 atoms in the primitive cell, 10.96 Å³ per atom, 4.58 g/cm³", "The crystal began in space group I4_1/acd with 80 atoms in the primitive cell, and lost some of that symmetry.", "Neighbours: Mn1, Mn3, Mn5, Mn6, Mn7, Mn8 and Mn9 have 6 O (4 at 1.89 to 2.02 and 2 at 2.31 to 2.36 Å). Mn2 and Mn4 have 8 O (4 at 2.10 to 2.17 and 4 at 2.45 to 2.74 Å). Si has 4 O (3 at 1.64 and 1 at 1.65 Å) [SiO₄ tetrahedron]. O1 has 4 Mn (3 at 1.89 to 2.00 and 1 at 2.74 Å). O2 has 4 Mn (3 at 1.91 to 2.02 and 1 at 2.45 Å). O3, O4, O9 and O10 have 1 Si at 1.64 to 1.65 Å and 3 Mn (1 at 2.01 to 2.02 and 2 at 2.31 to 2.36 Å). O5, O6, O11 and O12 have 4 Mn at 1.92 to 2.35 Å. O7 and O8 have 4 Mn (3 at 1.89 to 2.01 and 1 at 2.60 to 2.62 Å). The shortest Mn–Mn distance is 3.10 Å and Mn–Si 3.37 Å.", "Formation energy: −1.697 eV per atom, from α-Mn (space group I-43m, taken as ferrimagnetic, unlike the real metal), Si (space group Fd-3m) and O₂ molecules.", "Magnetism: antiferromagnetic, with no net moment. Spins are opposed in all of the Mn1–Mn2 pairs at 3.10 Å and in none of the Mn4–Mn5 pairs at 3.15 Å. The moments within atomic spheres, whose radii are about 0.4 of each atom's shortest bond and so grow with it, are Mn2 ±3.98, Mn4 ±3.90, Mn8 ±3.16, Mn9 ±3.19, Mn6 ±3.15, Mn7 ±3.28, Mn1 ±3.25, Mn3 ±3.27, Mn5 ±3.27, O9 ±0.08, O10 ±0.08, O3 ±0.08, O11 ±0.03, O12 ±0.04, O6 ±0.05 μB.", "This is the lowest state found from 83 collinear starts. On the structure relaxed from parallel spins, rougher runs with fewer k-points give the states these energies in meV per Mn, by the share of Mn–Mn pairs that are opposed: this order (1/4 at 3.14 Å, none at 3.16 Å, half at 3.52 Å and 11/12 at 3.68 Å), −3.9; half at 3.14 Å, 1/4 at 3.16 Å, 3/8 at 3.52 Å and 2/3 at 3.68 Å, −3.0; 1/4 at 3.14 Å, none at 3.16 Å, half at 3.52 Å and 3/4 at 3.68 Å, −2.6; none at 3.14 Å, half at 3.16 Å, 1/4 at 3.52 Å and 1/3 at 3.68 Å, −1.7; parallel, 0; all at 3.14 Å, half at 3.16 Å, 3/4 at 3.52 Å and 1/3 at 3.68 Å, +5.1. With each relaxed and with the full k-points, this state lies 9.0 meV per Mn below parallel spins. The list leaves out further states, from −1.7 up.", "Band gap (RPBE): 0.17 eV, indirect, from the zone-boundary point k = (1, 0, 0) to a point near k = (0.6, 0.47, 0). At their nearest, the two edges' k-points lie 0.24 Å⁻¹ apart. The least direct gap is 0.19 eV, at a point near k = (0.68, 0.38, 0). Here k is in the reciprocal axes of the conventional cell."]}, "run_times": {"this_calculation": ["The learned potential PET-OMat, first guess at the structure, which DFT may not use (80 atoms): 14 s on 4 vCPUs (AMD EPYC).", "RPBE single point, 90 runs (spin-polarised): from 12 s (80 atoms, 16 k-points, light settings) to 3.2 min (80 atoms, 4×4×4 k-mesh) on 16 vCPUs, summing to 69 min.", "RPBE relaxation, 5 runs (80 atoms, 3×3×3 k-mesh, spin-polarised): from 49 s (7 steps) to 5.7 min (9 steps) on 16 vCPUs, summing to 12 min.", "RPBE single point with band energies, 3 runs (80 atoms, 4×4×4 k-mesh, spin-polarised): from 5.5 min (bands at 60 k-points) to 11 min (bands at 44 k-points) on 16 vCPUs (Intel Xeon), summing to 26 min.", "Together these used 29 vCPU-hours."]}}